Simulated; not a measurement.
{"molecule": "VF", "what": "The cross section and rate for the ionisation of vanadium monofluoride by electrons, with its polarisability, in the gas", "formula": "FV", "about": "Each species is calculated as one molecule in vacuum, in its lowest form found. Molecules are chosen to fill series, and some have never been made.", "series": ["The ions of MF, in the gas", "The ions of VX, in the gas", "The ions of VOₙF, in the gas", "The ions of VFₙ, in the gas"], "method": {"structure": "The lowest form found of the neutral, a quintet, from starts that the learned potential OrbMol-v2 proposed. It was relaxed in ωB97X-D3(BJ), in PySCF.", "cross_section": "The binary-encounter-Bethe (BEB) model of Kim and Rudd (Phys. Rev. A 50, 3954), a formula with no fitted constant, on the binding and kinetic energies of Hartree–Fock orbitals from PySCF 2.15.1. Those are in def2-TZVP. The level with the largest share (85%) of the orbital that ωB97X-D3(BJ)'s ion lacks is moved to ωB97M-V's vertical ionisation energy, as is any that lies above that, and the others keep Hartree–Fock's energies, which are often too deep. The rates depend strongly on those levels, so they're rougher than the peak. It's the total over all the ions that a collision gives, but leaves out excitation followed by autoionisation. Orbitals of like energies are listed together. Atoms beyond Ne have that basis uncontracted, and SBKJC core potentials, after Huo and Kim (Chem. Phys. Lett. 319, 576). Ionisation from those cores is left out.", "on_G₀W₀'s_levels": "The same sum, on ωB97X-D3(BJ)'s orbitals in that basis, with their binding energies from PySCF's G₀W₀ (density-fitted, by analytic continuation), and with no level moved. Each estimates a band of the photoelectron spectrum, without spin–orbit coupling, though beyond about 20 eV a real band often breaks up into satellites. Levels that DFT puts deeper than 40 eV only keep DFT's energies, and are marked so. A level's make-up is Löwdin's, in the free atoms' orbitals. Each spin has levels of its own, which only roughly stand for the ion's multiplets.", "dipole_and_polarisability": "ωB97M-V without its VV10 term, in PySCF, with all electrons in x2c-TZVPPall and diffuse functions. The polarisability is the electronic part alone, from the dipole in small static fields."}, "checks_against_measurements": ["On 1 measured peak cross section of a transition metal's compound, BEB on Hartree–Fock's levels is off by 0.30 Å² (2.0%), but that is too few to judge. BEB on G₀W₀'s levels is off by 9.7%.", "The rates, and the cross sections away from the peak, aren't checked.", "On 23 measured first photoelectron bands of transition metals' compounds (mostly closed shells), G₀W₀ is off by a mean of 0.25 eV (2.6%) and at most 0.7 eV, which passes the limit of 5% that was set beforehand. Their deeper levels aren't checked.", "On 16 measured polarisabilities (of hydrides, halides, three metallocenes and OsO4), ωB97M-V is off by a mean of 0.31 Å³ (3.6%), which passes the limit of 6% that was set beforehand, as do its trends. It had no case like this one, so this counts as unchecked."], "vertical_ionisation_energy_eV": {"ωB97M-V": 7.37, "PBE0-D3(BJ)": 7.56, "r²SCAN-D4": 7.67, "B2GP-PLYP-D3(BJ)": 7.35, "CCSD(T)": 7.42}, "Hartree–Fock_orbitals_[binding_eV,kinetic_eV,electrons]": [[7.1, 12.5, 1, "moved to the ionisation energy"], [12.4, 121.1, 2], [12.6, 122.7, 1], [15.3, 79.3, 3], [16.2, 85.3, 2], [16.5, 87.4, 1], [39.8, 106.9, 2], [50.3, 73.7, 2], [52.2, 72.8, 1], [58.2, 74.1, 2], [58.9, 74.3, 1], [84.0, 40.5, 1], [90.3, 40.8, 1], [712.8, 1013.4, 2]], "BEB_cross_section_Å²": {"8 eV": 0.145, "10 eV": 0.601, "12 eV": 0.976, "15 eV": 1.5, "20 eV": 2.42, "30 eV": 3.61, "50 eV": 4.48, "70 eV": 4.74, "100 eV": 4.73, "200 eV": 4.06, "500 eV": 2.6, "1000 eV": 1.64}, "its_peak": {"eV": 82, "Å²": 4.77}, "BEB_rate_coefficient_for_Maxwellian_electrons_m³_per_s": {"kT = 2 eV": {"value": 5.8e-16, "with_the_methods'_highest_and_lowest_ionisation_energies": [4.7e-16, 5.9e-16]}, "kT = 3 eV": {"value": 2.7e-15, "with_the_methods'_highest_and_lowest_ionisation_energies": [2.3e-15, 2.8e-15]}, "kT = 5 eV": {"value": 1.1e-14, "with_the_methods'_highest_and_lowest_ionisation_energies": [1e-14, 1.1e-14]}, "kT = 10 eV": {"value": 4.2e-14, "with_the_methods'_highest_and_lowest_ionisation_energies": [3.9e-14, 4.2e-14]}}, "on_G₀W₀'s_levels": {"G₀W₀_levels_[binding_eV,kinetic_eV,electrons,make-up]": [[7.4, 30.9, 1, "74% V 4s, 21% V 3d"], [8.6, 120.7, 2, "90% V 3d"], [8.8, 116.2, 1, "94% V 3d"], [13.5, 81.1, 3, "94% F 2p"], [13.8, 82.6, 1, "86% F 2p"], [14.1, 87.5, 2, "88% F 2p"], [34.3, 108.6, 2, "93% F 2s"], [44.9, 73.2, 2, "100% V 3p", "DFT's"], [46.4, 72.3, 1, "97% V 3p", "DFT's"], [49.0, 73.7, 3, "99% V 3p", "DFT's"], [73.0, 40.2, 1, "100% V 3s", "DFT's"], [76.4, 40.5, 1, "100% V 3s", "DFT's"], [671.6, 1012.9, 2, "100% F 1s", "DFT's"]], "BEB_cross_section_Å²": {"8 eV": 0.0905, "10 eV": 0.517, "12 eV": 0.98, "15 eV": 1.68, "20 eV": 2.84, "30 eV": 4.27, "50 eV": 5.44, "70 eV": 5.85, "100 eV": 5.9, "200 eV": 5.09, "500 eV": 3.25, "1000 eV": 2.04}, "its_peak": {"eV": 88, "Å²": 5.93}, "BEB_rate_coefficient_for_Maxwellian_electrons_m³_per_s": {"kT = 2 eV": 5.4e-16, "kT = 3 eV": 2.8e-15, "kT = 5 eV": 1.2e-14, "kT = 10 eV": 4.8e-14}, "agreement": "Its first level, at 7.35 eV, is within 1% of ωB97M-V's vertical ionisation energy. Its peak is 24% above that on Hartree–Fock's levels, and its rate at kT = 3 eV is 2% above theirs."}, "in_ωB97M-V": {"dipole_moment_D": 3.41, "mean_polarisability_Å³": 10.4}, "atoms_in_ωB97X-D3(BJ)_Å": "V 0.000 0.000 0.000; F -1.766 0.004 -0.293", "run_times": ["ωB97X-D3(BJ) relaxations of a neutral species, with its vibrations, and its single points in four functionals and with spin–orbit coupling, and its ions at that structure, its Hartree–Fock orbitals and its dipole in small fields, in PySCF (2 atoms): 165 s on 4 vCPUs (AMD EPYC).", "ωB97X-D3(BJ) single points of a neutral and its cation, with the neutral's Hartree–Fock orbitals and G0W0 levels, in PySCF (2 atoms): 28 s on 4 vCPUs (AMD EPYC)."]}